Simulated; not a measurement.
{"formula": "HfSnS4", "space_group": "C2/m", "property": "Mössbauer parameters", "of": {"nucleus": "119Sn"}, "method": {"name": "r²SCAN+rVV10", "program": "dft", "known_error": "In our tests its isomer shifts missed 27 measured ones by 0.12 mm/s on average, and its splittings were typically a quarter off, and too large for tin(II)."}, "notes": ["The parameters are for atoms at rest. Velocities are for the γ ray of 23.87 keV. The splitting has the sign of eQVzz, for the excited level's tabulated quadrupole moment Q of −132 mb (Stone, IAEA, INDC(NDS)-0833, 2021).", "The isomer shift is against CaSnO₃ or SnO₂, from the density at the nucleus by a straight line that is fitted to the measured shifts of 27 sites. How well it ranks similar crystals hasn't been tested.", "Spin–orbit coupling is left out, which can move the gradients at and beside Hf and Sn. In our tests it moved some heavy elements' by next to nothing, and Bi's in Bi₂Se₃ by over half."], "caution": "The crystal's structure or ground state is in some doubt; see the notes after the results.", "structure": {"cell": {"a": 13.392, "b": 3.637, "c": 6.375, "beta": 117.42}, "sites": [["Hf", "2a", 0, 0, 0], ["Sn", "2d", 0, 0.5, 0.5], ["S", "4i", 0.1224, 0, 0.4545], ["S", "4i", 0.3781, 0, 0.0427]], "relaxed_in": "r²SCAN+rVV10", "starting_structure": "a calculated one from the Alexandria database"}, "values": {"sites": {"Sn": {"isomer_shift_mm_per_s": 1.07, "quadrupole_splitting_mm_per_s": -0.39, "Vzz_1e21_V_per_m2": 4.75, "asymmetry": 0.1, "Vzz_axis": "at 78° to its shortest bond (to S)"}}}, "ground_state": {"method": "r²SCAN+rVV10", "program": "dft", "energy_above_hull_meV_per_atom": 61, "magnetic_order": "none"}, "notes_on_the_results": {"notes": ["By Löwdin's projections, Sn's valence shell holds 1.15 s and 1.97 p electrons, of which the p orbital along the axis of Vzz holds 0.65 electrons, and the two across it 0.66 each on average. These counts move charge from anions to cations, so they compare only between sites with like neighbours, and to about 0.03 electron. In our tests an imbalance of under 0.2 electron followed the gradient poorly. In a few test crystals an s electron was worth about +3.6 mm/s of shift, and a p electron −0.4.", "The remaining notes are on the crystal's structure and ground state.", "In r²SCAN+rVV10, a gap as narrow as this crystal's is often half the real one, or less."]}, "run_times": {"this_property": ["r²SCAN+rVV10 single point with electric field gradients (6 atoms, 288 k-points): 16 s on 4 vCPUs (AMD EPYC).", "r²SCAN+rVV10 single point (6 atoms, 288 k-points): 20 s on 4 vCPUs (AMD EPYC).", "Together these used 2.4 vCPU-minutes."]}}